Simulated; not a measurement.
{"formula": "Na2AuSb2", "space_group": "C2/m", "property": "Mössbauer parameters", "of": {"nucleus": "197Au"}, "method": {"name": "r²SCAN+rVV10", "program": "dft", "known_error": "Those of linear gold(I) were 11 to 38% too small, and those of square-planar gold(III) up to 1.9 mm/s off, most of all where the measured one is near zero."}, "notes": ["Spin–orbit coupling is left out, which can move the gradients at and beside Au and Sb. In our tests it moved some heavy elements' by next to nothing, and Bi's in Bi₂Se₃ by over half."], "values": {"sites": {"Au": {"isomer_shift_mm_per_s": null, "quadrupole_splitting_mm_per_s": 2.04, "Vzz_1e21_V_per_m2": 17.8, "asymmetry": 0.71, "Vzz_axis": "towards a neighbouring Sb"}}}, "structure": {"cell": {"a": 11.227, "b": 4.656, "c": 11.124, "beta": 117.67}, "sites": [["Na", "4i", 0.0005, 0, 0.3205], ["Na", "4i", 0.1871, 0, 0.1112], ["Au", "4i", 0.278, 0, 0.6633], ["Sb", "4i", 0.358, 0, 0.4465], ["Sb", "4i", 0.4782, 0, 0.1143]], "relaxed_in": "r²SCAN+rVV10", "starting_structure": "a calculated one from the Alexandria database"}, "ground_state": {"method": "r²SCAN+rVV10", "program": "dft", "energy_above_hull_meV_per_atom": 18, "magnetic_order": "none"}, "notes_on_the_results": {"notes": ["The parameters are for atoms at rest. Velocities are for the γ ray of 77.3 keV. The splitting has the sign of eQVzz, for the ground level's tabulated quadrupole moment Q of +547 mb (Stone, IAEA, INDC(NDS)-0833, 2021).", "At Au the isomer shift comes out as +2.41 mm/s.", "By Löwdin's projections in the DFT code, Au's d orbitals hold 9.72 electrons, and dxy + dx²−y² − (dxz + dyz)/2 − dz² is −0.03, with z along the axis of Vzz. These counts move charge from anions to cations, so they compare only between sites with like neighbours, and to about 0.03 electron. A positive imbalance makes Vzz more positive, but uneven p orbitals, which aren't counted, often outweigh it.", "The isomer shift is against a source in Pt, from the density at the nucleus by a straight line that is fitted to the measured shifts of 12 sites. It misses those by nearly a fifth of their range, so the shift isn't given as a value."]}, "run_times": {"this_property": ["r²SCAN+rVV10 single point with electric field gradients (10 atoms, 1,701 k-points): 77 s on 16 vCPUs (Intel Xeon).", "r²SCAN+rVV10 single point with electric field gradients on a coarser k-mesh as a check (10 atoms, 882 k-points): 2.0 min on 4 vCPUs (Intel Xeon).", "r²SCAN+rVV10 single point (10 atoms, 450 k-points): 41 s on 16 vCPUs (Intel Xeon).", "Together these used 40 vCPU-minutes."]}}